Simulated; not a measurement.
{"material": "ZnO with Na on 16.7% of the cation sites and B on 16.7% of the cation sites, stress-free", "series": ["ZnO with n Na on cation sites and n B on cation sites, in a cell of 48 formula units, stress-free: the number n changes", "ZnO with 8 Na on cation sites and 8 X on cation sites, in a cell of 48 formula units, stress-free: the element X changes"], "method": "Plane-wave PAW DFT in our DFT code, with static nuclei, in a neutral periodic cell of 48 formula units, Zn32Na8B8O48. Structures were searched with the learned potential PET-MAD, which also proposed the steps, and relaxed on r²SCAN+rVV10's forces at the k-point (¼, ¼, ¼). Values in r²SCAN, PBEsol and LDA are each relaxed again in that functional, on its own lattice, and HSE06's are single points on the r²SCAN+rVV10 structures. Energies, gaps and charges are taken on four k-points that include Γ, after a search for lower electronic states, which also tries spin in the main method, and in the others if the gap is narrow. A gap is between the last filled and the first empty level there, a defect's included. The smooth cutoff is centred at 570 eV, or 510 eV in HSE06. The cell's size and c/a are free, and it keeps its hexagonal shape. The cations are in one fixed quasi-random arrangement. Coordinations are Hoppe's effective ones, with their weighted bond lengths. The dopants' and vacancies' sites aren't searched again in the reversed state, so it can differ in energy. Uniform reversal is a climbing elastic band on which the columns of atoms along c are held in step. The atoms are otherwise free. A barrier is its top over the starting state. That top wasn't tested for a second unstable direction, so a lower way may lie beside it. The polarisation is half the charge that a reversal moves along c, by Berry phases. Those phases, and the images' and the reversed state's energies, are at (¼, ¼, ¼). The steepest slope is the field along c at which the band's own path would run downhill throughout. Nothing is relaxed in a field, so it only estimates the intrinsic coercive field. Real films switch by nuclei and moving walls, at lower fields. The free path holds no atoms, and its barrier depends on the cell's size. It was searched with PET-MAD, on which its way between the saddles rests. The other methods have only the saddle that is highest in the main one.", "known_errors": ["The checks against measurements give mean differences, for r²SCAN+rVV10 unless another method is named. Our marks were set beforehand. A value's is in brackets, and changes between compositions or stresses have to be within 50% of their size, with 80% going the right way.", "The polarisation, against the remanent one of AlScN, AlBN, AlYN, AlGdN, GaScN and ZnMgO films: 7% off on 15 values (mark 10%); the changes are 37% off; 6 of 6 go the right way. This met our marks.", "The steepest slope of a uniform reversal's energy against its polarisation, in stress-free cells, against alloy films' coercive fields: 4.0 times as large on 9 values (mark 50%). This missed our marks. In clamped AlScN it's 6 times. Films switch by nuclei and moving walls.", "That slope's relative changes, against those of coercive fields: the changes are 39% off; 12 of 14 go the right way. This met our marks.", "Barriers have no measured values. Other dopants weren't checked, nor the effects of vacancies.", "VASP's r²SCAN+rVV10 differs by 1% on 6 barriers (of 228 meV per formula unit on average).", "In undoped crystals, on 24 barriers (of 409 meV per formula unit on average), the differences from the RPA are 3% for r²SCAN+rVV10, 4% for r²SCAN, 8% for PBEsol, 4% for LDA and 2% for HSE06.", "The free path is searched twice, the second time harder, and the lower sound one is kept. ", "Our DFT code warns that the Berry phases' mesh is coarse, but 2×2×4 k-points changed 7 polarisations by 0.2% at most.", "Another quasi-random arrangement of the dopants changed 12 uniform barriers by 4% on average, and 19 meV per formula unit at most."], "doubts": ["Some of these results are doubtful; see the notes after them."], "starting_state": {"r²SCAN+rVV10": {"a_A": 3.196, "c_A": 5.113, "c_over_a": 1.6, "mean_u": 0.3753, "least_and_most_buckling_of_a_column_A": [0.25, 1.21], "volume_per_cation_site_A3": 22.61, "by_element": {"Zn": {"coordination": 3.7, "bond_A": 1.956, "bader_charge_e": 1.29}, "Na": {"coordination": 4.0, "bond_A": 2.216, "bader_charge_e": 0.86}, "B": {"coordination": 3.1, "bond_A": 1.406, "bader_charge_e": 2.42}, "O": {"coordination": 2.3, "bond_A": 1.671, "bader_charge_e": -1.41}}}, "gap_eV": {"r²SCAN+rVV10": 1.27, "HSE06": 2.48}}, "uniform_reversal": {"by the layered hexagonal structure": {"motion": "Each buckled layer flattens, and buckles the other way.", "barrier_meV_per_formula_unit": {"r²SCAN+rVV10": 147.3, "r²SCAN": 149.5, "HSE06": 157.2}, "polarisation_uC_per_cm2": {"r²SCAN+rVV10": 88.2, "r²SCAN": 87.8, "PBEsol": 88.7, "LDA": 91.3}, "reversed_state's_energy_meV_per_formula_unit": {"r²SCAN+rVV10": 8.9, "r²SCAN": 7.9, "PBEsol": 7.9, "LDA": 9.5}, "no_field": "In r²SCAN+rVV10, r²SCAN, PBEsol and LDA the band takes another way, or is too irregular for one.", "r²SCAN+rVV10": {"anions'_mean_travel_against_the_cations_A": 1.211, "effective_charge_of_an_anion_over_that_travel_e": -2.05, "images": {"charge_switched_uC_per_cm2": [0.0, 2.3, 5.3, 12.2, 32.4, 62.5, 67.3, 77.9, 82.7, 94.4, 112.2, 135.8, 153.0, 162.3, 168.3, 172.3, 174.0, 176.4, 176.3], "energy_meV_per_formula_unit": [0.0, 7.1, 18.8, 44.7, 98.6, 125.9, 123.2, 118.0, 125.6, 127.0, 147.4, 136.7, 101.3, 69.2, 59.3, 43.9, 37.8, 25.9, 8.9], "largest_force_left_eV_per_A": 0.11}}, "top": {"r²SCAN+rVV10": {"a_A": 3.405, "c_A": 4.485, "c_over_a": 1.317, "mean_u": 0.528, "least_and_most_buckling_of_a_column_A": [-0.4, 0.36], "volume_per_cation_site_A3": 22.51, "by_element": {"Zn": {"coordination": 3.8, "bond_A": 1.98, "bader_charge_e": 1.29}, "Na": {"coordination": 4.6, "bond_A": 2.277, "bader_charge_e": 0.86}, "B": {"coordination": 3.1, "bond_A": 1.405, "bader_charge_e": 2.4}, "O": {"coordination": 2.5, "bond_A": 1.717, "bader_charge_e": -1.41}}}, "gap_eV": {"r²SCAN+rVV10": 1.41, "HSE06": 2.59}}}}, "lowest_free_path_found": {"search": "PET-MAD relaxed 10 paths, towards 1 reversed state. The one that was kept, by its r²SCAN+rVV10 top, began as the route by the layered hexagonal structure, taken by single columns. It has 11 high summits in PET-MAD, of which r²SCAN+rVV10 refined 2.", "barrier_meV_per_formula_unit": {"r²SCAN+rVV10": 64.2, "r²SCAN": 58.6, "LDA": 52.9, "HSE06": 54.8}, "PET-MAD": {"deepest_well_on_the_way_under_both_polar_states_meV_per_formula_unit": 9}, "r²SCAN+rVV10": {"barrier_eV_per_cell": 3.08, "barrier_over_the_lowest_uniform_one": 0.44, "columns_at_the_top": {"under a fifth of the way": 2, "on their way": 2, "over four fifths of the way": 20}}, "top": {"r²SCAN+rVV10": {"a_A": 3.253, "c_A": 5.075, "c_over_a": 1.56, "mean_u": 0.5824, "least_and_most_buckling_of_a_column_A": [-0.89, 0.92], "volume_per_cation_site_A3": 23.26, "by_element": {"Zn": {"coordination": 3.7, "bond_A": 1.958, "bader_charge_e": 1.29}, "Na": {"coordination": 4.0, "bond_A": 2.219, "bader_charge_e": 0.86}, "B": {"coordination": 2.8, "bond_A": 1.38, "bader_charge_e": 2.4}, "O": {"coordination": 2.4, "bond_A": 1.692, "bader_charge_e": -1.4}}}, "gap_eV": {"r²SCAN+rVV10": 1.59, "HSE06": 2.83}}}, "changes": {"from": "ZnO, stress-free", "the barrier to uniform reversal by the layered hexagonal structure, in meV per formula unit": {"r²SCAN+rVV10": 39.7, "r²SCAN": 30.7, "HSE06": 26.0, "methods_agree_on_the_sign": "yes among these, but there is no value in PBEsol and LDA"}, "the barrier on the lowest free path found, in meV per formula unit": {"r²SCAN+rVV10": -2.7, "r²SCAN": -3.3, "LDA": -14.3, "HSE06": -0.9, "methods_agree_on_the_sign": "too close to tell among these, but there is no value in PBEsol"}, "the polarisation that reverses by the layered hexagonal structure, in μC/cm²": {"r²SCAN+rVV10": 2.8, "r²SCAN": 2.9, "PBEsol": 3.1, "LDA": 3.0, "methods_agree_on_the_sign": "yes"}}, "r²SCAN+rVV10_structure_at_the_top_by_the_layered_hexagonal_structure": {"cell_A": [[10.214, 0.0, 0.0], [0.0, 11.794, 0.0], [0.0, 0.0, 8.969]], "fractional_positions": {"Zn": "0.9953 0.0049 0.9537; 0.1608 0.2816 0.9764; 0.0194 0.1827 0.2146; 0.9907 0.0036 0.4689; 0.1846 0.2557 0.4471; 0.0226 0.1677 0.7140; 0.1495 0.4115 0.6904; 0.9804 0.6434 0.1644; 0.1686 0.9396 0.2395; 0.9846 0.5056 0.4623; 0.9755 0.6713 0.7223; 0.1634 0.8899 0.7056; 0.3640 0.1792 0.2164; 0.4805 0.4100 0.1910; 0.5032 0.2572 0.5048; 0.1901 0.6060 0.8856; 0.4839 0.7281 0.0474; 0.5052 0.9465 0.2133; 0.5472 0.7576 0.4045; 0.5031 0.9020 0.7173; 0.8470 0.2586 0.9565; 0.6787 0.1965 0.2248; 0.6769 0.0093 0.4565; 0.8566 0.2623 0.4652; 0.6856 0.1613 0.7007; 0.8176 0.4090 0.7145; 0.6809 0.4860 0.9732; 0.8343 0.9433 0.1901; 0.6453 0.4722 0.4690; 0.8301 0.7479 0.4422; 0.6489 0.6589 0.6958; 0.8292 0.9116 0.7114", "Na": "0.1807 0.4464 0.2256; 0.3492 0.0095 0.9664; 0.3355 0.9942 0.4754; 0.3509 0.1583 0.7271; 0.4691 0.4257 0.7733; 0.3127 0.7158 0.6021; 0.6589 0.0141 0.9626; 0.7801 0.7389 0.9533", "B": "0.9838 0.4977 0.9164; 0.2100 0.8023 0.0267; 0.0891 0.7625 0.3941; 0.5431 0.2537 0.9632; 0.3681 0.6126 0.2821; 0.3588 0.5073 0.5319; 0.8590 0.4230 0.2035; 0.7061 0.6115 0.2248", "O": "0.0029 0.0162 0.2380; 0.1909 0.2578 0.1861; 0.0153 0.1694 0.4708; 0.1277 0.4046 0.4751; 0.0059 0.9936 0.7117; 0.1715 0.2598 0.7662; 0.0026 0.1655 0.9843; 0.1190 0.4605 0.9530; 0.9705 0.4848 0.2315; 0.1027 0.7573 0.2389; 0.0145 0.6790 0.4644; 0.1389 0.8593 0.4626; 0.9827 0.4986 0.7364; 0.1447 0.7302 0.7458; 0.9680 0.6180 0.9514; 0.1589 0.8999 0.0085; 0.3306 0.0140 0.2217; 0.5213 0.2757 0.2864; 0.3390 0.1786 0.4710; 0.4639 0.4387 0.4973; 0.3281 0.9636 0.7209; 0.5379 0.2534 0.7265; 0.4336 0.1887 0.9960; 0.5385 0.3735 0.9867; 0.3731 0.5366 0.1672; 0.4058 0.7225 0.2696; 0.3156 0.5830 0.4220; 0.5266 0.9085 0.4385; 0.3035 0.5156 0.6691; 0.5006 0.7411 0.7174; 0.2821 0.7153 0.0098; 0.5132 0.8821 0.0164; 0.6772 0.0295 0.2243; 0.8560 0.3018 0.2204; 0.6965 0.1743 0.4693; 0.8184 0.4233 0.4994; 0.6657 0.9947 0.7083; 0.8520 0.2446 0.7295; 0.6698 0.2047 0.9892; 0.8756 0.4268 0.9711; 0.7368 0.4816 0.2140; 0.8115 0.6936 0.2379; 0.6399 0.6218 0.3769; 0.8353 0.9105 0.4534; 0.6719 0.5094 0.7548; 0.8118 0.7447 0.6827; 0.6314 0.6275 0.0873; 0.8497 0.9110 0.9784"}}, "notes_on_the_results": {"doubts": ["In PBEsol the band by the layered hexagonal structure settled on another way than in r²SCAN+rVV10, so its top (141.2 meV per formula unit) isn't counted as this route's barrier.", "In LDA the band by the layered hexagonal structure settled on another way than in r²SCAN+rVV10, so its top (148.5 meV per formula unit) isn't counted as this route's barrier.", "In PBEsol no saddle was found near the free path's top, so it has no value there."]}, "run_times": ["one route's r²SCAN+rVV10 relaxations and elastic bands in our DFT code, with starts and steps from PET-MAD (96 atoms): 5,546 s on 8 vCPUs (AMD EPYC 9755).", "a search for paths with PET-MAD, and its r²SCAN+rVV10 saddles in our DFT code, 2 runs (96 atoms): 3,592 to 5,888 s each on 16 vCPUs (AMD EPYC 9755, Intel Xeon 6975P-C).", "r²SCAN+rVV10 single points in our DFT code, with a search for lower electronic states and Bader charges (96 atoms): 575 s on 8 vCPUs (AMD EPYC 9755).", "the phases, bands and saddle relaxed again in r²SCAN, in our DFT code, with steps from PET-MAD (96 atoms): 3,426 s on 8 vCPUs (AMD EPYC 9755).", "r²SCAN single points in our DFT code, with a search for lower electronic states (96 atoms): 94 s on 8 vCPUs (AMD EPYC 9755).", "the phases, bands and saddle relaxed again in PBEsol, in our DFT code, with steps from PET-MAD (96 atoms): 3,101 s on 8 vCPUs (AMD EPYC 9755).", "PBEsol single points in our DFT code, with a search for lower electronic states (96 atoms): 54 s on 8 vCPUs (AMD EPYC 9755).", "the phases, bands and saddle relaxed again in LDA, in our DFT code, with steps from PET-MAD (96 atoms): 3,065 s on 8 vCPUs (AMD EPYC 9755).", "LDA single points in our DFT code, with a search for lower electronic states (96 atoms): 78 s on 8 vCPUs (AMD EPYC 9755).", "HSE06 single points in our DFT code, with a search for lower electronic states (96 atoms): 29 s on one H100.", "r²SCAN+rVV10 single points in our DFT code, with a search for lower electronic states and Berry phases (96 atoms): 304 s on 8 vCPUs (AMD EPYC 9755).", "r²SCAN single points in our DFT code, with a search for lower electronic states and Berry phases (96 atoms): 513 s on 8 vCPUs (AMD EPYC 9755).", "PBEsol single points in our DFT code, with a search for lower electronic states and Berry phases (96 atoms): 321 s on 8 vCPUs (AMD EPYC 9755).", "LDA single points in our DFT code, with a search for lower electronic states and Berry phases (96 atoms): 301 s on 8 vCPUs (AMD EPYC 9755)."]}